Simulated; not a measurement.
{"formula": "Mg11Ni4Sn9", "space_group": "Cmmm", "property": "Bader charges", "method": {"name": "r²SCAN, with Bader's analysis of the density", "program": "our DFT code", "known_error": "In our tests on over 100 crystals, our DFT code's and VASP's mean charges of an element differed by 0.01 e in the median, and by about 0.3 e at most, in perchlorates, where our DFT code's match a calculation with all the electrons."}, "notes": ["Sites are numbered by element in the order of the structure's list, and are given only where an element's atoms differ by 0.05 e or more.", "A Bader charge is not an oxidation state: in a salt it's usually smaller, and in an alloy it also counts how the atoms share the space.", "Our own script averages the atoms' charges, and gives any maximum of the density on a bond between two like atoms of a non-metal or metalloid to those atoms.", "Electrons between the atoms, as in an electride, count as an atom's unless the density has a maximum there.", "The values leave out spin–orbit coupling.", "The remaining notes are on the crystal's structure and ground state.", "r²SCAN puts grey tin, the reference for Sn, about 0.1 eV per atom too far below white tin, the metal (against the real difference in Mehl et al., arXiv:2010.07168). So a metal's formation energy can be about 0.1 eV too high for each Sn atom, as our fit to measured intermetallics also finds, with a wide scatter. That changes its energy above the hull only where elemental Sn is a competing phase."], "values": {"mean_charges_e": {"Mg": 1.52, "Ni": -1.5, "Sn": -1.2}, "charges_of_unlike_sites_e": {"Sn1": -0.83, "Sn2": -1.29, "Sn3": -1.19}, "mean_basin_volumes_Å3": {"Mg": 7.0, "Ni": 23.7, "Sn": 35.0}}, "structure": {"cell": {"a": 12.817, "b": 17.951, "c": 4.235}, "sites": [["Mg", "2a", 0, 0, 0], ["Mg", "4g", 0.3106, 0, 0], ["Mg", "4i", 0, 0.1749, 0], ["Mg", "4i", 0, 0.3769, 0], ["Mg", "8p", 0.2456, 0.3375, 0], ["Ni", "8q", 0.1571, 0.4137, 0.5], ["Sn", "2c", 0.5, 0, 0.5], ["Sn", "8q", 0.1181, 0.27, 0.5], ["Sn", "8q", 0.139, 0.0829, 0.5]], "relaxed_in": "r²SCAN", "starting_structure": "a calculated one from the Alexandria database"}, "ground_state": {"method": "r²SCAN", "program": "our DFT code", "energy_above_hull_meV_per_atom": 103, "magnetic_order": "none"}, "run_times": {"this_property": ["Our DFT code, r²SCAN single point with Bader charges (24 atoms, 180 k-points): 58 s on 16 vCPUs (Intel Xeon)."]}}